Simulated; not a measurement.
{"formula": "YZr4N6", "space_group": "Cmcm", "property": "electric field gradients and quadrupole couplings", "method": {"name": "r²SCAN", "program": "dft", "known_error": "In our tests on 74 crystals, 83 quadrupole couplings of various elements lay typically 10% from the measured ones, and within 25% four times in five, though small ones can be far off."}, "notes": ["The gradients are for atoms at rest. Vzz is the tensor's principal value of largest size. A coupling is the size of eQVzz/h, for the isotope's tabulated quadrupole moment Q (Stone, IAEA, INDC(NDS)-0833, 2021). A site's number counts its element's sites in the structure's order."], "caution": "Some of these results are doubtful; see the notes after them.", "values": {"sites": {"Y": {"Vzz_1e21_V_per_m2": 10.0, "asymmetry": 0.53}, "Zr1": {"Vzz_1e21_V_per_m2": 3.68, "asymmetry": 0.43, "isotope": "91Zr", "quadrupole_coupling_size_MHz": 15.6, "highest_NQR_line_MHz": 4.54}, "Zr2": {"Vzz_1e21_V_per_m2": -2.09, "asymmetry": 0.55, "isotope": "91Zr", "quadrupole_coupling_size_MHz": 8.9, "highest_NQR_line_MHz": 2.53}, "N1": {"Vzz_1e21_V_per_m2": 1.4, "asymmetry": 0.01, "Vzz_axis": "at 78° to its shortest bond (to Zr)", "isotope": "14N", "quadrupole_coupling_size_MHz": 0.692, "highest_NQR_line_MHz": 0.521}, "N2": {"Vzz_1e21_V_per_m2": -1.67, "asymmetry": 0.22, "Vzz_axis": "along c", "isotope": "14N", "quadrupole_coupling_size_MHz": 0.825, "highest_NQR_line_MHz": 0.664}, "N3": {"Vzz_1e21_V_per_m2": 0.89, "asymmetry": 0.72, "Vzz_axis": "towards a neighbouring Zr", "isotope": "14N", "quadrupole_coupling_size_MHz": 0.438, "highest_NQR_line_MHz": 0.408}, "N4": {"Vzz_1e21_V_per_m2": -2.48, "asymmetry": 0.06, "Vzz_axis": "towards a neighbouring Zr", "isotope": "14N", "quadrupole_coupling_size_MHz": 1.22, "highest_NQR_line_MHz": 0.937}}}, "structure": {"cell": {"a": 3.203, "b": 10.714, "c": 16.362}, "sites": [["Y", "4c", 0, 0.1492, 0.25], ["Zr", "8f", 0, 0.1066, 0.6382], ["Zr", "8f", 0, 0.3694, 0.5483], ["N", "4a", 0, 0, 0], ["N", "4c", 0, 0.8064, 0.25], ["N", "8f", 0, 0.2714, 0.082], ["N", "8f", 0, 0.4652, 0.6596]], "relaxed_in": "r²SCAN", "starting_structure": "a calculated one from the Alexandria database"}, "ground_state": {"method": "r²SCAN", "program": "dft", "energy_above_hull_meV_per_atom": 0, "magnetic_order": "none"}, "notes_on_the_results": {"notes": ["By Löwdin's projections, N1's p orbital along the axis of Vzz holds 1.42 electrons, and the two across it 1.44 each on average; N2's p orbital along the axis of Vzz holds 1.43 electrons, and the two across it 1.40 each on average; N4's p orbital along the axis of Vzz holds 1.47 electrons, and the two across it 1.39 each on average. These counts move charge from anions to cations, so they compare only between sites with like neighbours, and to about 0.03 electron. In our tests an imbalance of under 0.2 electron followed the gradient poorly.", "At Y, Zr1 and Zr2, a coarser mesh of k-points may change the gradient by up to a quarter, or by 0.04 × 10²¹ V/m² where it is small."]}, "run_times": {"this_property": ["r²SCAN single point with electric field gradients, 2 runs (22 atoms): 11 s (300 k-points) and 20 s (640 k-points) on 16 vCPUs (AMD EPYC).", "r²SCAN single point (22 atoms, 300 k-points): 22 s on 16 vCPUs (AMD EPYC).", "Together these used 14 vCPU-minutes."]}}